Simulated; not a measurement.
{"formula": "SrS3", "space_group": "Aea2", "property": "point defect", "of": {"defect": "As on S's site", "site": ["S", "4a", 0, 0, 0.4635]}, "method": {"name": "r²SCAN+rVV10 supercell at one k-point, searched from several starting structures in PBEsol, corrected for its size, and set against HSE06's band edges", "program": "VASP 6.6.1, with our DFT code for the band edges and the permittivity, and pydefect 0.10.1 for the correction", "known_error": "Twenty-four acceptors' levels were 0.26 eV from measured ones on average, and mostly too deep; formation energies were 0.5 eV off for Schottky and Frenkel pairs, nearly all in halides, and a like calculation of neutral oxygen vacancies was 0.8 eV off."}, "notes": ["Only the nearest neighbours are listed, so longer bonds may be left out.", "The remaining notes are on the crystal's structure and ground state.", "A real form can lie above another if it is made at high pressure or temperature. DFT can also misrank two forms, as r²SCAN puts rutile above anatase, and hcp Co above bcc.", "The gap in r²SCAN+rVV10 is typically 20 to 30% too narrow, by our tests."], "caution": "Some of these results are doubtful; see the notes after them.", "values": {"host_band_gap_eV": 2.02, "stable_charges": [0, -1], "further_charges_may_be_stable": true, "transition_levels": [{"charges": "0/-1", "above_valence_band_eV": 0.91, "below_conduction_band_eV": 1.12}], "formation_energy_with_fermi_level_at_valence_band_top_eV": {"0": 0.72, "-1": 1.63}, "formation_energy_with_fermi_level_in_mid_gap_eV": 0.61, "growth_for_these_energies": {"favours_the_defect": "most", "chemical_potentials_from_elements_at_0_K_eV": {"As": -0.6, "S": 0.0}, "in_equilibrium_with": ["the phases into which the crystal would decompose, in its place", "elemental S", "solid SrS from the Materials Project", "solid SrAsS₃ (structure by analogy)"]}, "unpaired_electrons": {"0": 1, "-1": 0}, "capture_of_a_carrier": {"charge_before": 0, "captures": "electron", "zero_phonon_line_eV": 1.12, "relaxation_energy_eV": 0.4, "mean_phonon_energy_meV": 24, "huang_rhys_factor": 16.4, "classical_barrier_to_nonradiative_capture_eV": 0.32, "emission_peak_if_radiative_eV": 0.72, "emission_width_at_300_K_eV": 0.35}}, "structure": {"cell": {"a": 6.825, "b": 8.121, "c": 7.088}, "sites": [["Sr", "4a", 0, 0, 0], ["S", "4a", 0, 0, 0.4635], ["S", "8b", 0.1394, 0.1673, 0.6405]], "relaxed_in": "r²SCAN+rVV10", "starting_structure": "a calculated one from the Materials Project"}, "ground_state": {"method": "r²SCAN+rVV10", "program": "our DFT code", "energy_above_hull_meV_per_atom": 22, "magnetic_order": "none"}, "notes_on_the_results": {"notes": ["Charges from +1 to −1 were calculated, in a supercell of 48 atoms whose images lie 10.6 Å apart. There, at one mean-value k-point, away from Γ, VASP relaxed ten defect structures with PBEsol, and then, with r²SCAN+rVV10, the best at each charge that the defect held. A relaxation stops, often at its first step in the second functional, once it is predicted to gain under 4 meV more in the first or 8 meV in the second, and that gain is counted. One that runs out of steps may have up to 50 meV left. The size correction (after Kumagai and Oba) uses a static permittivity of 8.0 to 15.8 by axis. Of two sites it is on the one that is lowest at a charge of −1, by 1.28 eV in PBEsol. Its other charges were started only there, and on another site its levels may differ.", "Aligned by the mean electrostatic potential, HSE06's valence-band top lies 0.41 eV below r²SCAN+rVV10's, and its conduction-band bottom 0.34 eV above r²SCAN+rVV10's, whose gap is 1.27 eV with the supercell's settings. Unless it is said below, a deep level stays put while those edges move, so its depth changes by that edge's shift.", "At a charge of −1, it has 2 S at 2.27 Å, where S had 2 S at 2.08 Å. At a charge of 0, with one unpaired electron and 52% of the atoms' spin on one As, it has 2 S at 2.22 Å, where S had 2 S at 2.08 Å. At a charge of +1, it has 2 S at 2.19 Å, where S had 2 S at 2.08 Å.", "These energies put the crystal 22 meV per atom above its competing phases of other formulas, which is within the functional's error, so it is taken as level with them, which narrows the chemical potentials' range or fixes them.", "At a charge of 0 the defect can capture an electron from the conduction-band bottom, which frees 1.12 eV. The atoms then move, by 4.4 amu^½ Å in mass-weighted distance, and give 0.40 eV to phonons, so the emission peaks at 0.72 eV. Of that relaxation, 0.18 eV is the correction for the cell's size, mostly for the ions' polarisation beyond it. The motion and its forces are only those within the cell. By the forces that set off that motion, the phonons' mean energy is 24 meV, and so the Huang–Rhys factor is 16. That makes the band 0.23 eV wide at half its height in the cold, and 0.35 eV at 300 K. The two states' parabolas cross 0.32 eV up, which is the classical barrier to capture without light. Any error in HSE06's gap passes into these energies. Stiff modes rule the phonons' mean energy, so the Huang–Rhys factor is a lower bound. The electron is taken from its band's edge, though by this method it first traps itself in this crystal, by at least 0.64 eV, which would lower the zero-phonon line by as much. In our tests in GaN, this method's emission peaks were 0.15 to 0.9 eV too low.", "The energy at a charge of +1 turns on whether one of its orbitals shifts with a band edge from r²SCAN to HSE06, so neither that nor its levels are settled. Whether a charge more positive than 0 is stable isn't known, since that turns on an energy that this method can't give.", "These numbers aren't settled, and are only for information. With the Fermi level at the valence-band top, the formation energy came out at 0.57 eV at a charge of +1. Counted from the valence-band top, the runs put the level (+1/0) at 0.15 eV.", "With the Fermi level less than 0.40 eV below the conduction-band bottom its energy is below zero, so it would form until it had pushed the Fermi level back.", "The remaining notes are on the crystal's structure and ground state.", "Another structure of this formula, one built by analogy with a form of BaS₃, in space group P-42_1m, lies 10 meV per atom below the crystal."]}, "run_times": {"this_property": ["Our DFT code, r²SCAN single point, 2 runs (8 atoms): 5 s (60 k-points) and 8 s (192 k-points) on 4 vCPUs.", "Our DFT code, r²SCAN single point with band energies (8 atoms, 60 k-points, bands at 79 k-points): 7 s on 16 vCPUs (Intel Xeon).", "Our DFT code, r²SCAN single point with band energies (8 atoms, 60 k-points, bands at 15 k-points): 7 s on 4 vCPUs (AMD EPYC 9R45).", "Our DFT code, HSE06 single point with band energies (8 atoms, 108 k-points, bands at 2 k-points): 58 s on 16 vCPUs (AMD EPYC).", "Our DFT code, r²SCAN single point with band energies (8 atoms, 108 k-points, bands at 4 k-points): 9 s on 4 vCPUs (AMD EPYC).", "Our DFT code, r²SCAN DFPT Γ-point phonons, permittivity and Born charges with their ground state (8 atoms, 128 k-points, further k-points of its own for the field's response): 31 s on 16 vCPUs (AMD EPYC).", "Our DFT code, r²SCAN DFPT Γ-point phonons with their ground state (8 atoms, 500 k-points): 40 s on 16 vCPUs (AMD EPYC).", "pydefect, finite-size charge corrections, 24 runs: 1 to 3 s each on 4 vCPUs, summing to 53 s.", "Its runs, timed or not, include those on the perfect crystal, and any on an element, but not those behind its hull of competing phases."]}}